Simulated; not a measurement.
{"formula": "HfMnGe", "space_group": "I4/mmm", "property": "electric field gradients and quadrupole couplings", "method": {"name": "r²SCAN", "program": "dft", "known_error": "In our tests on 74 crystals, none a known magnet or with a U, 83 quadrupole couplings lay typically 10% from the measured ones, but small ones can be far off, and in four salts with nearly degenerate d orbitals Fe's Mössbauer splittings were mostly 1.6 to 3 times too large."}, "notes": ["The gradients are for atoms at rest. Vzz is the tensor's principal value of largest size. A coupling is the size of eQVzz/h, for the isotope's tabulated quadrupole moment Q (Stone, IAEA, INDC(NDS)-0833, 2021).", "Spin–orbit coupling is left out, which can move the gradients at and beside Hf. In our tests it moved some heavy elements' by next to nothing, and Bi's in Bi₂Se₃ by over half.", "The gradients are those of the magnetic state, whose order, uneven filling of the orbitals or slight distortion can give a site a gradient or an asymmetry that the structure's symmetry forbids. Where it makes a site's atoms differ, the largest is given. An NQR line leaves out the hyperfine field of that order, which would split it.", "The remaining notes are on the crystal's structure and ground state.", "r²SCAN can give a metal moments that are too large, or that the real one lacks, and can choose the wrong order.", "r²SCAN's large moments on Mn made several metals' volumes over 5% too large in our tests."], "caution": "Some of these results are doubtful; see the notes after them.", "structure": {"cell": {"a": 3.798, "c": 13.96}, "sites": [["Hf", "4e", 0, 0, 0.173], ["Mn", "4c", 0, 0.5, 0], ["Ge", "4e", 0, 0, 0.371]], "relaxed_in": "r²SCAN", "starting_structure": "a calculated one from the Alexandria database"}, "values": {"sites": {"Hf": {"Vzz_1e21_V_per_m2": -7.29, "asymmetry": 0.0, "isotope": "177Hf", "quadrupole_coupling_size_MHz": 594, "highest_NQR_line_MHz": 127}, "Mn": {"Vzz_1e21_V_per_m2": -1.3, "asymmetry": 0.56, "Vzz_axis": "at right angles to c", "isotope": "55Mn", "quadrupole_coupling_size_MHz": 10.4, "highest_NQR_line_MHz": 2.96}, "Ge": {"Vzz_1e21_V_per_m2": 1.68, "asymmetry": 0.0, "isotope": "73Ge", "quadrupole_coupling_size_MHz": 7.95, "highest_NQR_line_MHz": 1.32}}}, "ground_state": {"method": "r²SCAN", "program": "dft", "energy_above_hull_meV_per_atom": 57, "magnetic_order": "antiferromagnetic"}, "notes_on_the_results": {"notes": ["By Löwdin's projections, Mn's d orbitals hold 5.60 electrons, and dxy + dx²−y² − (dxz + dyz)/2 − dz² is +0.05, with z along the axis of Vzz. These counts move charge from anions to cations, so they compare only between sites with like neighbours, and to about 0.03 electron. A positive imbalance makes Vzz more positive, but uneven p orbitals, which aren't counted, often outweigh it.", "At Hf and Ge, a coarser mesh of k-points may change the gradient by up to a quarter, or by 0.04 × 10²¹ V/m² where it is small.", "The remaining notes are on the crystal's structure and ground state.", "The crystal lies 57 meV per atom above another structure of this formula, one from the Materials Project in space group P-62m."]}, "run_times": {"this_property": ["r²SCAN single point with electric field gradients, 2 runs (6 atoms, spin-polarised): 58 s (1,944 k-points) and 1.9 min (3,888 k-points) on 16 vCPUs (Intel Xeon).", "r²SCAN single point (6 atoms, 1,024 k-points, spin-polarised): 43 s on 16 vCPUs (Intel Xeon).", "Together these used 58 vCPU-minutes."]}}